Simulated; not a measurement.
{"formula": "Li2YPuTe4", "space_group": "P2/m", "property": "effective masses", "method": {"name": "r²SCAN+rVV10 without spin–orbit coupling or phonons, as the bare bands' conductivity masses, averaged over each edge's carriers at 300 K", "program": "The DFT code and BoltzTraP2 26.3.1", "known_error": "We have no test on magnets or on bands as narrow as its electrons', whose masses depend strongly on the functional, and whose real carriers often hop as small polarons."}, "notes": ["A carrier's mass is the harmonic mean over directions.", "The distance to the next band is the least at one k-point, among the states within 0.1 eV of the edge.", "The moments are held in their order, which a real crystal may have lost at 300 K. Another order, even of nearly the same energy, can halve or double a heavy mass.", "In reality an actinide's 5f bands are much changed by spin–orbit coupling and by correlation, which are left out, so the figures for any edge that is made of them are only a rough guide.", "The remaining notes are on the crystal's structure and ground state.", "A partly filled 5f shell has several states in r²SCAN, and a calculation can end in one that is up to 0.1 eV per atom above the lowest, with another gap and another ranking of the magnetic orders.", "With moments on an open 5f shell, the gap in r²SCAN+rVV10 was typically one to two thirds of HSE06's in our tests, both without spin–orbit coupling, which may narrow them.", "With spin–orbit coupling a gap in r²SCAN+rVV10 is usually too narrow, so it needn't be nearer the real one than the gap without.", "r²SCAN+rVV10 can choose the wrong magnetic order, or give one to a crystal that really has none."], "caution": "Some of these results are doubtful; see the notes after them.", "values": {"electron_mass_mₑ": 9.5, "electron_masses_by_direction_mₑ": {"at 5° from the normal to the ab plane": 5.2, "along b": 13, "at 5° from a": 20}, "electron_density_of_states_mass_mₑ": 12, "effective_density_of_conduction_states_at_300_K_per_cm3": 1e+21, "distance_to_the_next_conduction_band_of_its_spin_eV": 0.02, "hole_mass_mₑ": 0.58, "hole_masses_by_direction_mₑ": {"along b": 0.3, "at 13° from c": 0.68, "at 13° from the normal to the bc plane": 3.7}, "hole_density_of_states_mass_mₑ": 0.83, "effective_density_of_valence_states_at_300_K_per_cm3": 1.9e+19, "distance_to_the_next_valence_band_of_its_spin_eV": 0.17}, "structure": {"cell": {"a": 7.447, "b": 4.392, "c": 7.564, "beta": 110.03}, "sites": [["Li", "1a", 0, 0, 0], ["Li", "1f", 0, 0.5, 0.5], ["Y", "1e", 0.5, 0.5, 0], ["Pu", "1g", 0.5, 0, 0.5], ["Te", "2m", 0.2441, 0, 0.7518], ["Te", "2n", 0.2419, 0.5, 0.2423]], "relaxed_in": "r²SCAN+rVV10", "starting_structure": "a calculated one from the Alexandria database"}, "ground_state": {"method": "r²SCAN+rVV10", "program": "dft", "energy_above_hull_meV_per_atom": 5, "magnetic_order": "antiferromagnetic"}, "notes_on_the_results": {"notes": ["The gap of these bands, 0.68 eV, is well under HSE06's, 1.51, so a light band's mass is probably too light.", "The magnetic cell is twice as large as the crystal's primitive cell. That folds the bands, so the next band can be the same one, brought from another wavevector.", "The remaining notes are on the crystal's structure and ground state.", "The ground state's moments on plutonium are the spins alone, without the orbital moments that spin–orbit coupling brings. The real moments on plutonium, and their order, may be quite different, or they may vanish."]}, "run_times": {"this_property": ["r²SCAN+rVV10 single point with band energies, 6 runs (16 atoms, 105 k-points, spin-polarised): from 1.9 min to 4.3 min (both of those: bands at 320 k-points) on 16 vCPUs, summing to 16 min.", "BoltzTraP2, band interpolation and Boltzmann transport (16 atoms, 16 bands, 776 irreducible k-points): 42 s on 4 vCPUs (Intel Xeon).", "Together these used 4.4 vCPU-hours."]}}